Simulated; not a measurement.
{"formula": "SrS3", "space_group": "P-42_1m", "property": "point defect", "of": {"defect": "P on S's site", "site": ["S", "2c", 0, 0.5, 0.1936]}, "method": {"name": "HSE06 supercell at one k-point, with the atoms held where r²SCAN left them after a search in PBEsol, and corrected for its size", "program": "VASP 6.6.1, with our DFT code for the band gap and the permittivities, and pydefect 0.10.1 for the correction", "known_error": "Only two deep acceptors' levels were checked, which were 0.06 and 0.13 eV deeper than measured."}, "notes": ["Charges from +1 to −1 were calculated, in a supercell of 48 atoms whose images lie 9.5 Å apart. There, at one mean-value k-point, away from Γ, VASP relaxed eleven defect structures with PBEsol, and then, with r²SCAN, the best at each charge that the defect held. A relaxation stops, often at its first step in the second functional, once it is predicted to gain under 4 meV more in the first or 8 meV in the second, and that gain is counted. One that runs out of steps may have up to 50 meV left. The size correction (after Kumagai and Oba) uses a static permittivity of 11.3 to 14.2 by axis. Of two sites it is on the one that is lowest at a charge of −1, by 1.30 eV in PBEsol. Its other charges were started only there, and on another site its levels may differ.", "Only the nearest neighbours are listed, so longer bonds may be left out.", "The remaining notes are on the crystal's structure and ground state.", "The gap in r²SCAN is typically 20 to 30% too narrow, by our tests."], "caution": "Some of these results are doubtful; see the notes after them.", "values": {"host_band_gap_eV": 2.59, "stable_charges": [1, 0, -1], "transition_levels": [{"charges": "+1/0", "above_valence_band_eV": 0.61, "below_conduction_band_eV": 1.97}, {"charges": "0/-1", "above_valence_band_eV": 0.99, "below_conduction_band_eV": 1.59}]}, "structure": {"cell": {"a": 6.752, "c": 3.961}, "sites": [["Sr", "2a", 0, 0, 0], ["S", "2c", 0, 0.5, 0.1936], ["S", "4e", 0.1846, 0.6846, 0.4734]], "relaxed_in": "r²SCAN", "starting_structure": "a calculated one from the Materials Cloud three-dimensional crystals database, as copied in the data set Massive Atomic Diversity"}, "ground_state": {"method": "r²SCAN", "program": "our DFT code", "energy_above_hull_meV_per_atom": 40, "magnetic_order": "none"}, "notes_on_the_results": {"notes": ["VASP then ran HSE06 on four of the defect's structures and on the perfect cell, with the atoms held. Those are the states that were stable in r²SCAN or might become so, and the hybrid hasn't tested any other charge. The valence-band top is the perfect cell's highest level, moved by r²SCAN's step from its k-point to the true top, and the gap of 2.6 eV is HSE06's by our DFT code.", "As the Fermi level rises through the gap, the defect's charge goes from +1 to 0, then −1. (+1/0) lies 0.61 eV above the valence-band top and 1.97 eV below the conduction-band bottom. (0/−1) lies 0.99 eV above the valence-band top and 1.59 eV below the conduction-band bottom.", "Counting from the valence-band top, the study from r²SCAN's energies, in the same gap, has (+1/0) at 0.70 eV; (0/−1) at 1.09 eV. Not all of that study's levels are settled.", "At a charge of −1, it has 3 S at 2.10 to 2.13 Å, where S had 2 S at 2.08 Å, and lies 0.6 Å off the site. At a charge of 0, with one unpaired electron and 59% of the atoms' spin on two S, it has 3 S at 2.06 to 2.12 Å, where S had 2 S at 2.08 Å, and lies 0.7 Å off the site. At a charge of +1, it has 3 S at 2.01 to 2.13 Å, where S had 2 S at 2.08 Å, and lies 1.0 Å off the site.", "HSE06 often makes so wide a gap too narrow, by a few tenths of an eV or, in the widest, by over 2 eV, so levels may lie further from one edge or both than is given, and one just inside the true gap may be missed.", "The remaining notes are on the crystal's structure and ground state.", "Another structure of this formula, one from the Materials Project in space group Aea2, lies 7 meV per atom below the crystal."]}, "run_times": {"this_property": ["Our DFT code, r²SCAN single point (8 atoms, 48 k-points): 5 s on 4 vCPUs (AMD EPYC).", "Our DFT code, HSE06 single point with band energies (8 atoms, 54 k-points, bands at 3 k-points): 29 s on 16 vCPUs (AMD EPYC).", "Our DFT code, r²SCAN single point with band energies (8 atoms, 108 k-points, bands at 4 k-points): 8 s on 4 vCPUs (AMD EPYC).", "Our DFT code, r²SCAN DFPT Γ-point phonons, permittivity and Born charges with their ground state (8 atoms, 80 k-points, further k-points of its own for the field's response): 18 s on 16 vCPUs (AMD EPYC).", "pydefect, finite-size charge corrections, 26 runs: 2 to 4 s each on 4 vCPUs, summing to 70 s.", "Its runs, timed or not, include those on the perfect crystal, and the semilocal search for the defect's structures."]}}